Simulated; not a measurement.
{"formula": "Fe5Co4", "space_group": "I4/mmm", "property": "orbital make-up of the electronic states", "method": {"name": "r²SCAN, with Löwdin's projections of the states", "program": "our DFT code", "known_error": "In our tests on 61 crystals, our DFT code and VASP agreed within 0.05 eV on a centre and 1 point on a share nine times in ten, but another choice of orbitals often changes a share by 10 to 60% of itself, and typically moves a centre by 0.1 eV, or by 0.3 for an early metal's d and 0.7 for a metal's p."}, "notes": ["Our DFT code projects the states on free atoms' orbitals, made orthogonal by Löwdin's method, and our own script averages over energy, so counts and shares are approximate.", "A shell's centre is the mean energy of the middle 80% of its filled states, over all its element's atoms, and its marks are the means around their 10% and 90% points. Its count includes its share of the bonds, so a formally empty shell has one too.", "Energies are from the Fermi level, and states are counted down to −12 eV. A shell may have gaps between its marks, so its centre is a mean and needn't be a level. Weight in a distant band can pull a mark far out, and the centre too.", "Densities of states are of both spins, and are converged to about 5%, except beside narrow peaks and in dips. Those at the Fermi level are averaged over about 0.1 eV, so beside a steep edge they take in its tail.", "The rest of the states lies in shells that aren't named, such as most elements' outer s, or in no orbital, as between the atoms. Most metals' empty p shells aren't projected on, so their neighbours' counts and shares take in part of that weight.", "The remaining notes are on the crystal's structure and ground state.", "r²SCAN puts the magnetic metals Cr, Fe and Co too low in energy beside many of their compounds, so one that has been made can seem unstable, most of all where that element is among its competing phases.", "r²SCAN can give a metal moments that are too large, or that the real one lacks, and can choose the wrong order."], "structure": {"cell": {"a": 8.523, "c": 2.825}, "sites": [["Fe", "2a", 0, 0, 0], ["Fe", "8i", 0.3302, 0, 0], ["Co", "8h", 0.3333, 0.3333, 0]], "relaxed_in": "r²SCAN", "starting_structure": "a calculated one from the Alexandria database"}, "values": {"filled_shells": {"Fe 3d": {"electrons_per_atom": 6.7, "centre_eV": -3.03, "lower_mark_eV": -5.1, "upper_mark_eV": -1.3}, "Co 3d": {"electrons_per_atom": 7.7, "centre_eV": -2.99, "lower_mark_eV": -5.0, "upper_mark_eV": -1.5}}, "states_at_the_fermi_level_per_eV_per_atom": 0.43, "mean_states_per_eV_per_atom_in_ranges_from_the_fermi_level": {"−1.5 to 0 eV": 0.66, "−0.3 to 0 eV": 0.4, "0 to 0.3 eV": 0.53, "0 to 1.5 eV": 0.89}, "shares_at_the_fermi_level_percent": {"Fe 3d": 42, "Co 3d": 36, "the rest": 21}, "states_at_the_fermi_level_per_eV_per_atom_of_its_element": {"Fe 3d": 0.33, "Co 3d": 0.35}}, "ground_state": {"method": "r²SCAN", "program": "our DFT code", "energy_above_hull_meV_per_atom": 53, "magnetic_order": "ferromagnetic"}, "notes_on_the_results": {"notes": ["Within 1.5 eV of the Fermi level the density of states, per eV and atom and averaged over about 0.1 eV, is highest (1.65) at the lower end of that range. Within 1.5 eV of the Fermi level it is lowest (0.32) at −0.45 eV."]}, "run_times": {"this_property": ["Our DFT code, r²SCAN single point with density of states (9 atoms, 13×13×13 k-mesh, 24×24×24 k-mesh for the density of states, spin-polarised): 2.0 min on 16 vCPUs (AMD EPYC)."]}}